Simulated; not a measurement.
{"series": "Fe in place of Zn at the dislocations of ZnTe", "what_changes": "the dislocation", "about": "These values are gathered from the members' own records, and the series may have further members that aren't given here. A pair of members is compared in the methods that have both. The methods disagree on it if two put it in opposite orders, each by more than any stated margin, and it's otherwise too close to tell if one is within that margin. Signs are counted likewise. A percentage is null where the mean size is within the margin. Agreement between methods doesn't show that they're right.", "quantities": [{"quantity": "the binding energy at the best place found, with the Fermi level at mid-gap unless a note says otherwise, in eV (positive for attraction)", "methods_and_checks": ["Plane-wave PAW DFT, on periodic arrays of dislocations 1 to 4 nm apart. r²SCAN relaxed the structures, and the other methods are single points. This kind of calculation missed its small check against measurements. In Si, r²SCAN binds neutral O 44% and neutral B 90% more strongly than measured, and neutral Au 53% more weakly, though measurements average over sites. A weaker check of sites, mostly against images of nitride alloys, passed with 9 of 10: in eight cases in GaN, AlN and diamond (four from one experiment) r²SCAN puts the solute on the observed side of the core, as its size alone would, and in GaN it picks the dislocation that gathers more Al, but not the one that gathers more Mg. Binding energies in other hosts, and the charge levels, are unchecked."], "members": [{"member": "30° Shockley partial (Te core)", "r²SCAN": 0.11, "HSE06": 0.12, "dielectric-dependent r²SCAN hybrid": 0.13}, {"member": "30° Shockley partial (Zn core)", "r²SCAN": 0.06, "HSE06": 0.07, "dielectric-dependent r²SCAN hybrid": 0.07}, {"member": "perfect screw dislocation (glide set)", "r²SCAN": 0.16, "HSE06": 0.18, "dielectric-dependent r²SCAN hybrid": 0.18}], "agreement": {"margin": 0.03, "all methods": {"on_each_member's_sign": {"agree": 3, "disagree": 0}, "on_each_pair's_order": {"agree": 3, "disagree": 0}}, "HSE06 against r²SCAN": {"on_each_member's_sign": {"agree": 3, "disagree": 0}, "on_each_pair's_order": {"agree": 3, "disagree": 0}, "mean_difference": 0.0133, "mean_absolute_difference_as_percent_of_the_mean_size": 12.1, "mean_absolute_difference_in_changes_between_members_as_percent_of_their_mean_size": 10.0}, "dielectric-dependent r²SCAN hybrid against r²SCAN": {"on_each_member's_sign": {"agree": 3, "disagree": 0}, "on_each_pair's_order": {"agree": 3, "disagree": 0}, "mean_difference": 0.0167, "mean_absolute_difference_as_percent_of_the_mean_size": 15.2, "mean_absolute_difference_in_changes_between_members_as_percent_of_their_mean_size": 10.0}}}]}